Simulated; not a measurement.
{"formula": "Sr2NiSn3", "space_group": "Fmmm", "property": "relaxed structure and formation energy", "method": {"name": "r²SCAN", "program": "dft", "known_error": "On alloys and other crystals with few anions or none in our tests, it missed measured formation enthalpies by 0.05 eV per atom and volumes by 1.5% on average. Its competing phases and elements may have used any of our builds. Put on one zero, their energies agreed within 0.13 meV per atom in nine of ten, but about one magnetic run in fifty ended in another state."}, "notes": ["A learned potential took the relaxation's first steps, and DFT finished it. No distortion of lower symmetry was looked for, except any that an order of spins or orbitals brings, so the crystal may be unstable against one.", "The values with spin–orbit coupling rest on a further run, with no atom moved. All the others leave it out.", "The hull is built from a list of measured and predicted phases of these elements, in the same method. Most of those were relaxed by a learned potential and then loosely by DFT, which in a few left the potential's cell as it was.", "In our tests the cohesive energies of 22 transition metals missed by 0.4 eV per atom on average, and a compound carries its elements' errors in proportion.", "The states at the Fermi level are averaged over about 0.1 eV.", "A label such as Sr1 counts that element's sites, in the structure's order.", "The formation energy is relative to fcc Sr (ferromagnetic in r²SCAN, unlike the real metal; the moments lower that metal by about 8 meV per Sr atom), ferromagnetic fcc Ni and grey Sn.", "Our list of phases has no other structure of this formula, so none was compared.", "r²SCAN puts grey tin, the reference for Sn, about 0.1 eV per atom too far below white tin, the metal (against the real difference in Mehl et al., arXiv:2010.07168). So a metal's formation energy can be about 0.1 eV too high for each Sn atom, as our fit to measured intermetallics also finds, with a wide scatter. That changes its energy above the hull only where elemental Sn is a competing phase."], "values": {"formation_energy_eV_per_atom": -0.541, "energy_above_hull_meV_per_atom": 70, "cohesive_energy_eV_per_atom": 3.55, "band_gap_eV": 0.0, "states_at_fermi_level_per_eV_per_atom": 0.48, "unenhanced_sommerfeld_coefficient_mJ_per_K2_per_mol_of_atoms": 1.13, "density_g_per_cm3": 5.58, "volume_Å3_per_atom": 29.27, "magnetic_order": "none", "formation_energy_with_spin_orbit_eV_per_atom": -0.543, "band_gap_with_spin_orbit_eV": 0.0, "states_at_fermi_level_with_spin_orbit_per_eV_per_atom": 0.48, "dimensions_of_bonding": 3, "is_polar": false, "nearest_neighbours_Å": {"Ni–Sn": 2.46, "Sr–Sn": 3.51}, "neighbours": {"Sr1": "8 Sn (4 at 3.51 and 4 at 3.52 Å) and 4 Ni at 3.57 Å", "Sr2": "10 Sn (4 at 3.54, 2 at 3.68 and 4 at 3.69 Å) and 2 Ni at 3.64 Å", "Ni": "3 Sn at 2.46 Å and 6 Sr (4 at 3.57 and 2 at 3.64 Å)", "Sn1": "1 Ni at 2.46 Å, 2 Sn at 2.85 Å and 6 Sr (4 at 3.51 and 2 at 3.68 Å)", "Sn2": "1 Ni at 2.46 Å, 2 Sn at 2.84 and 2.85 Å and 6 Sr (2 at 3.52, 2 at 3.54 and 2 at 3.69 Å)"}, "lowest_mixture_of_other_formulas": [{"formula": "SrNiSn2", "space_group": "Cmcm", "share_of_atoms": 0.667, "formation_energy_eV_per_atom": -0.519, "structure_is_from": "the Materials Project"}, {"formula": "SrSn", "space_group": "Cmcm", "share_of_atoms": 0.333, "formation_energy_eV_per_atom": -0.795, "structure_is_from": "the Materials Project"}], "energy_above_that_mixture_meV_per_atom": 70}, "structure": {"cell": {"a": 9.17, "b": 9.612, "c": 15.942}, "sites": [["Sr", "8f", 0.25, 0.25, 0.25], ["Sr", "8h", 0, 0.2441, 0], ["Ni", "8i", 0, 0, 0.332], ["Sn", "8i", 0, 0, 0.1779], ["Sn", "16n", 0.2303, 0, 0.4108]], "relaxed_in": "r²SCAN", "before_relaxation": {"source": "a calculated one from the Alexandria database", "space_group": "Fmmm", "cell": {"a": 9.269, "b": 9.591, "c": 16.086}, "sites": [["Sr", "8f", 0.25, 0.25, 0.25], ["Sr", "8h", 0, 0.2442, 0], ["Ni", "8i", 0, 0, 0.3318], ["Sn", "8i", 0, 0, 0.1774], ["Sn", "16n", 0.2305, 0, 0.411]]}}, "notes_on_the_results": {"notes": ["No lower state came from starting with parallel or opposed spins."]}, "run_times": {"relaxation_and_ground_state": ["The learned potential PET-OMat, first guess at the structure, which DFT may not use (12 atoms): 11 s on 4 vCPUs (AMD EPYC).", "r²SCAN single point, 6 runs (12 atoms): from 19 s (96 k-points, light settings) to 63 s (96 k-points, spin-polarised, light settings) on 4 vCPUs (Intel Xeon), summing to 4.2 min.", "r²SCAN single point, 5 runs: from 18 s (12 atoms, 256 k-points) to 44 s (24 atoms, 48 k-points, spin-polarised, light settings) on 16 vCPUs, summing to 2.2 min.", "r²SCAN relaxation, 2 runs (12 atoms): 21 s (256 k-points, 4 steps) and 33 s (128 k-points, 6 steps) on 16 vCPUs (Intel Xeon).", "r²SCAN single point with band energies (12 atoms, 147 k-points, bands at 110 k-points): 23 s on 16 vCPUs (Intel Xeon).", "r²SCAN single point with density of states (12 atoms, 75 k-points, 600-point k-mesh for the density of states): 22 s on 16 vCPUs (Intel Xeon).", "r²SCAN+SOC single point with density of states (12 atoms, 75 k-points, 600-point k-mesh for the density of states): 61 s on 16 vCPUs (Intel Xeon).", "Together these used 96 vCPU-minutes."]}}